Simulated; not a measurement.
{"formula": "Ca2MgSi2O7", "space_group": "P-42_1m", "property": "the elastic constants, and the bulk, shear and Young's moduli", "method": {"name": "small strains, starting from the crystal as relaxed in revTPSS", "program": "VASP 6.6.1", "run_in": "revTPSS", "as_run": ["VASP strained the relaxed crystal, in revTPSS."], "in_general": "The cell is strained slightly along each independent direction, its atoms are relaxed, and the elastic constants are read from the stresses, in the ground state's own method and magnetic order. The moduli are Hill's means for a dense polycrystal at 0 K. They say how a perfect crystal gives at first, and nothing of when it yields or breaks. Our DFT code, VASP or ABINIT gives the forces and stresses, and our own scripts fit the constants to them. Outside our DFT code they also relax the atoms, and they correct VASP's stress for its cutoff."}, "notes": ["VASP strained the relaxed crystal, in revTPSS."], "values": {"bulk_modulus_in_GPa": 90, "shear_modulus_in_GPa": 37, "Young's_modulus_in_GPa": 97}, "structure": {"cell": {"a": 7.855, "c": 5.004}, "sites": [["Ca", "4e", 0.1683, 0.6683, 0.4956], ["Mg", "2a", 0, 0, 0], ["Si", "4e", 0.3589, 0.8589, 0.0692], ["O", "2c", 0, 0.5, 0.812], ["O", "4e", 0.3583, 0.8583, 0.7471], ["O", "8f", 0.082, 0.1843, 0.7793]], "relaxed_in": "revTPSS", "starting_structure": "a calculated one from the Materials Project"}, "notes_on_the_results": {"notes": ["Elastic constants in GPa (atoms relaxed under strains of about 1%, x along a and y in the plane of a and b): C₁₁ = 146, C₁₂ = 84.3, C₁₃ = 50.4, C₃₃ = 150, C₄₄ = 25.8, C₆₆ = 58.8.", "A polycrystal, by Hill's mean: bulk modulus 90.0 GPa, shear modulus 36.9 GPa, Young's modulus 97.3 GPa, Poisson's ratio 0.32."]}, "run_times": {"this_calculation": ["The learned potential PET-OMat, finite-difference Hessian to precondition DFT's relaxation, 5 runs (24 atoms): 12 to 22 s each on 4 vCPUs (AMD EPYC), summing to 96 s.", "VASP, revTPSS relaxation in a fixed cell for the elastic constants, 5 runs (24 atoms, 72 k-points): from 4.3 min (2 steps) to 11 min (4 steps) on 16 vCPUs (AMD EPYC), summing to 37 min.", "Together these used 9.9 vCPU-hours."]}}